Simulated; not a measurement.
{"material": "amorphous Zr₁O₁.₄₅N₀.₃₆ on monolayer MoTe₂", "family": "amorphous insulators on monolayer channels", "design": {"channel": "MoTe2", "host": "Zr", "guest": null, "share": 0.5, "nitrogen": 0.2}, "what": "one periodic stack of amorphous Zr₁O₁.₄₅N₀.₃₆ and monolayer MoTe₂, with two interfaces", "formula": "Mo12Zr49H8N18O75Te24", "method": "A stack is periodic, with one perfect trigonal prismatic sheet of 12 formula units between the two faces of a film of the insulator. The film was melted and quenched alone by the learned potential PET-MAD, with every mass set to 25 u, and four hydrogens on each face, which extra anions balance (two H₂O in an oxide). Restraints kept it within 21 Å, the anions apart, and each hydrogen on an anion near its face. That potential, with D3's dispersion, laid the sheet on the film and set the stack's height. Then r²SCAN+rVV10 relaxed its atoms for up to about eight steps at Γ, and r²SCAN at one other k-point lined up the sheet and the film's middle by the potentials at their atoms. The insulator's edges are medians over 6 cells of the glass alone, which PET-MAD quenched and r²SCAN relaxed. They are from PBE0 with 1/ε∞ of exact exchange, in one snapshot of PET-MAD's zero-point and 300 K vibrations. The sheet is cut from the 2H crystal, as r²SCAN+rVV10 relaxes that. Its edges are the free sheet's in HSE06, each moved as spin–orbit coupling moves r²SCAN's. The code is our DFT code, but for the crystal, the spin–orbit shifts and the glass's ε∞, which are VASP's.", "check_against_measurements": {"summary": "This method failed its check, against 20 barriers for holes by photoemission on MoS₂ and WS₂ of one or more layers. A change of insulator was 1.31 eV off (root mean square), where 0.5 was allowed and predicting no change gives 1.28. The values were 1.0 eV off, and the worst, one each of TiO₂ and ZnO, 2.5 eV. Three changes of channel on silica were 0.95 eV off, against 0.57. Six conduction edges by internal photoemission were from 0.4 eV too low to 1.4 eV too high. These figures are from before hydrogen was tethered to the anions in the melt. The channel's gap, which the barrier for electrons subtracts, is unchecked, as are the density, the permittivity and the bonds.", "properties": {}}, "caveats": ["The barriers rest on the dipoles of the film's faces, which the potential and the assumed amount of hydrogen set, and the standard errors leave that out. The potential feels no long-range field, and nothing keeps a film unpolarised. So a stack's barriers are for the film's middle, between faces whose own can differ by 2 eV. An insulator that is grown on a sheet may meet it quite differently, and its screening of the sheet's gap isn't included.", "A stack has a gap if r²SCAN gives it over 0.3 eV at its one k-point. The others are averaged in, and the mean is unsound if they are the majority.", "By our own rule, a cell is partly crystallised if its cations' strongest Bragg peak is over half a perfect crystal's. Glassy ones have 0.15 to 0.4 of it, and some lie between.", "The hybrid's gaps of these glasses can miss those of real films by about 2 eV either way. Silica's is 9.9 eV against a measured 8.9 (Afanas'ev and Stesmans, 2000).", "The quick quench leaves defects in some films, such as molecules of water, or silicon with under four anions."], "this_stack": {"electron_barrier_ev": 1.005, "hole_barrier_ev": 1.76, "r2scan_gap_at_one_k_point_ev": 1.492}, "mean_of_all_stacks": {"electron_barrier_ev": 1.17, "hole_barrier_ev": 1.595, "percent_with_a_gap": 100.0}, "partly_crystallised": false, "strongest_bragg_peak_of_the_cations": 0.377, "closest_pair_across_without_hydrogen": {"atoms": "Te–O", "angstrom": 2.81}, "hydrogens_on_no_anion": 0, "oxygens_with_two_or_more_hydrogens": 0, "quench_ps": 14.1, "structure_from_learned_potential": {"lattice_angstrom": [[12.271, 0.0, 0.0], [-6.135, 10.627, 0.0], [0.0, 0.0, 24.001]], "sites_fractional": [["Mo", 0.1662, 0.6617, 0.0762], ["Te", 0.832, 0.3268, 0.0018], ["Te", 0.8313, 0.3258, 0.1513], ["Mo", 0.3331, 0.9939, 0.0765], ["Te", 0.9993, 0.6607, 0.0016], ["Te", 0.9988, 0.6602, 0.1511], ["Mo", 0.1658, 0.1601, 0.076], ["Te", 0.8328, 0.8277, 0.0012], ["Te", 0.8311, 0.8262, 0.151], ["Mo", 0.3332, 0.4938, 0.0754], ["Te", 0.9992, 0.1601, 0.0016], ["Te", 0.999, 0.161, 0.1508], ["Mo", 0.4955, 0.8233, 0.0771], ["Te", 0.1654, 0.4937, 0.0013], ["Te", 0.1663, 0.4947, 0.1497], ["Mo", 0.5024, 0.3267, 0.0729], ["Te", 0.1659, 0.9932, 0.0016], ["Te", 0.1655, 0.9938, 0.1513], ["Mo", 0.6647, 0.6605, 0.0756], ["Te", 0.3317, 0.326, 0.0003], ["Te", 0.3386, 0.3272, 0.1473], ["Mo", 0.8328, 0.9934, 0.0765], ["Te", 0.4982, 0.6601, 0.0004], ["Te", 0.4971, 0.6578, 0.1519], ["Mo", 0.6643, 0.1597, 0.0762], ["Te", 0.3325, 0.8269, 0.0016], ["Te", 0.3314, 0.8272, 0.1523], ["Mo", 0.8326, 0.4939, 0.0761], ["Te", 0.4988, 0.1569, 0.9999], ["Te", 0.4995, 0.1628, 0.1506], ["Mo", 0.9985, 0.8269, 0.0764], ["Te", 0.6687, 0.496, 0.9998], ["Te", 0.6645, 0.4928, 0.1495], ["Mo", 0.9988, 0.3269, 0.0762], ["Te", 0.6621, 0.9892, 0.0034], ["Te", 0.6647, 0.9918, 0.1501], ["N", 0.6644, 0.0538, 0.6737], ["O", 0.0089, 0.6236, 0.3198], ["Zr", 0.2598, 0.9873, 0.3882], ["Zr", 0.7545, 0.8758, 0.3171], ["O", 0.4539, 0.1372, 0.6834], ["Zr", 0.7572, 0.4239, 0.6453], ["O", 0.7406, 0.5392, 0.6962], ["Zr", 0.3345, 0.3674, 0.4212], ["N", 0.2858, 0.622, 0.2928], ["O", 0.3764, 0.5777, 0.8108], ["O", 0.9512, 0.7484, 0.6492], ["Zr", 0.5508, 0.669, 0.676], ["N", 0.5742, 0.8378, 0.3135], ["Zr", 0.9076, 0.0004, 0.5243], ["O", 0.5459, 0.803, 0.4864], ["O", 0.6581, 0.3999, 0.8065], ["O", 0.9821, 0.709, 0.4888], ["Zr", 0.6808, 0.9406, 0.6139], ["O", 0.182, 0.8816, 0.6837], ["Zr", 0.4868, 0.9421, 0.3408], ["Zr", 0.8068, 0.7515, 0.6079], ["O", 0.376, 0.8441, 0.719], ["Zr", 0.6245, 0.2343, 0.3192], ["O", 0.6475, 0.3974, 0.4994], ["Zr", 0.2125, 0.7068, 0.3424], ["O", 0.7376, 0.6322, 0.533], ["O", 0.934, 0.4575, 0.6761], ["N", 0.5125, 0.1406, 0.3832], ["N", 0.348, 0.5324, 0.6957], ["O", 0.4773, 0.129, 0.5239], ["O", 0.3969, 0.3931, 0.6106], ["Zr", 0.2347, 0.1398, 0.5205], ["N", 0.1416, 0.7263, 0.5812], ["O", 0.3053, 0.509, 0.4535], ["Zr", 0.9574, 0.4589, 0.7656], ["O", 0.3348, 0.4497, 0.3488], ["O", 0.1251, 0.7965, 0.4077], ["O", 0.7361, 0.4362, 0.3278], ["Zr", 0.9476, 0.7895, 0.4128], ["O", 0.7577, 0.2588, 0.6034], ["O", 0.8931, 0.35, 0.84], ["Zr", 0.1241, 0.887, 0.6048], ["N", 0.3041, 0.1684, 0.4303], ["O", 0.1345, 0.5492, 0.7787], ["O", 0.9222, 0.6049, 0.7725], ["O", 0.8507, 0.8583, 0.4582], ["O", 0.2644, 0.5618, 0.5791], ["Zr", 0.1636, 0.15, 0.7677], ["O", 0.3416, 0.9336, 0.4491], ["N", 0.8642, 0.1048, 0.5852], ["O", 0.5751, 0.5944, 0.7549], ["N", 0.0723, 0.2211, 0.3292], ["O", 0.253, 0.3084, 0.8103], ["Zr", 0.0575, 0.5342, 0.6051], ["O", 0.8357, 0.9983, 0.2575], ["N", 0.9826, 0.9435, 0.5888], ["O", 0.7974, 0.5996, 0.4215], ["Zr", 0.8536, 0.9374, 0.7384], ["Zr", 0.8399, 0.5237, 0.4904], ["O", 0.0717, 0.0711, 0.4827], ["O", 0.2111, 0.3449, 0.2367], ["Zr", 0.8709, 0.1524, 0.8181], ["O", 0.708, 0.2948, 0.7104], ["Zr", 0.733, 0.5737, 0.7761], ["O", 0.5701, 0.3228, 0.6116], ["O", 0.4963, 0.7742, 0.6269], ["O", 0.8552, 0.779, 0.7679], ["O", 0.0727, 0.97, 0.3795], ["N", 0.571, 0.0781, 0.2756], ["Zr", 0.8491, 0.2348, 0.5346], ["O", 0.5232, 0.4006, 0.3998], ["Zr", 0.0162, 0.7892, 0.7342], ["Zr", 0.3109, 0.9654, 0.7444], ["Zr", 0.0321, 0.1139, 0.3987], ["Zr", 0.2991, 0.6486, 0.7394], ["Zr", 0.5399, 0.1233, 0.6064], ["O", 0.4009, 0.3261, 0.5061], ["N", 0.7369, 0.8308, 0.6698], ["Zr", 0.5785, 0.9635, 0.7437], ["Zr", 0.5538, 0.4619, 0.5542], ["O", 0.2372, 0.0948, 0.6129], ["O", 0.4745, 0.3501, 0.7279], ["Zr", 0.1821, 0.7844, 0.4935], ["O", 0.6212, 0.5963, 0.6228], ["Zr", 0.5071, 0.9739, 0.4877], ["O", 0.1961, 0.6348, 0.67], ["O", 0.508, 0.0659, 0.7808], ["O", 0.5842, 0.6056, 0.2957], ["Zr", 0.0599, 0.1121, 0.6362], ["O", 0.9897, 0.0893, 0.8049], ["O", 0.5923, 0.6573, 0.4023], ["O", 0.9256, 0.1012, 0.6905], ["O", 0.1046, 0.4975, 0.3739], ["Zr", 0.3757, 0.4332, 0.759], ["O", 0.9014, 0.147, 0.4704], ["Zr", 0.5581, 0.2497, 0.7571], ["Zr", 0.5517, 0.7099, 0.8209], ["O", 0.191, 0.9511, 0.5245], ["O", 0.3117, 0.1216, 0.7714], ["Zr", 0.3722, 0.6495, 0.5073], ["Zr", 0.1745, 0.4259, 0.3023], ["O", 0.1569, 0.2375, 0.5737], ["Zr", 0.9113, 0.4339, 0.3528], ["O", 0.547, 0.8315, 0.8723], ["Zr", 0.8582, 0.2221, 0.6693], ["O", 0.0174, 0.4011, 0.537], ["O", 0.5879, 0.0031, 0.5655], ["N", 0.2196, 0.2544, 0.6939], ["O", 0.593, 0.9761, 0.4139], ["O", 0.5012, 0.5828, 0.5202], ["O", 0.988, 0.3727, 0.2839], ["Zr", 0.5005, 0.2445, 0.4516], ["O", 0.9078, 0.2712, 0.7501], ["Zr", 0.6584, 0.7257, 0.4806], ["O", 0.6693, 0.6451, 0.8526], ["O", 0.3618, 0.8105, 0.5307], ["Zr", 0.7628, 0.1293, 0.413], ["O", 0.0534, 0.3498, 0.6416], ["O", 0.7985, 0.1144, 0.8943], ["N", 0.7376, 0.9854, 0.7843], ["Zr", 0.3257, 0.7862, 0.6186], ["Zr", 0.0963, 0.4387, 0.4548], ["Zr", 0.2365, 0.4081, 0.6262], ["O", 0.6926, 0.1621, 0.4852], ["O", 0.5172, 0.7689, 0.7467], ["O", 0.141, 0.2944, 0.4356], ["O", 0.7384, 0.8473, 0.5535], ["Zr", 0.4443, 0.66, 0.341], ["O", 0.3725, 0.9619, 0.6138], ["Zr", 0.6694, 0.5552, 0.3606], ["N", 0.7895, 0.2376, 0.3442], ["O", 0.1598, 0.8534, 0.7883], ["O", 0.1858, 0.6206, 0.4782], ["O", 0.3709, 0.7464, 0.388], ["N", 0.3009, 0.8974, 0.3255], ["Zr", 0.3757, 0.2477, 0.6581], ["N", 0.9019, 0.417, 0.4414], ["O", 0.0424, 0.9805, 0.7164], ["N", 0.8431, 0.0375, 0.3671], ["Zr", 0.9059, 0.1715, 0.2957], ["O", 0.8252, 0.7537, 0.3439], ["O", 0.8781, 0.51, 0.5765], ["H", 0.5903, 0.0417, 0.2415], ["H", 0.1959, 0.2643, 0.2499], ["H", 0.5657, 0.5776, 0.2576], ["H", 0.9719, 0.6551, 0.2934], ["H", 0.884, 0.3787, 0.8761], ["H", 0.6027, 0.9153, 0.886], ["H", 0.7974, 0.1767, 0.9184], ["H", 0.7073, 0.6645, 0.8891]]}, "structure_after_r2scan": {"lattice_angstrom": [[12.271, 0.0, 0.0], [-6.135, 10.627, 0.0], [0.0, 0.0, 24.001]], "sites_fractional": [["Mo", 0.1638, 0.6541, 0.0718], ["Te", 0.8316, 0.3199, 0.9991], ["Te", 0.8301, 0.3171, 0.1471], ["Mo", 0.333, 0.9848, 0.0715], ["Te", 0.998, 0.6526, 0.9964], ["Te", 0.9983, 0.6525, 0.1482], ["Mo", 0.1658, 0.1528, 0.0717], ["Te", 0.8312, 0.8191, 0.9972], ["Te", 0.8305, 0.8176, 0.1476], ["Mo", 0.3326, 0.4836, 0.0715], ["Te", 0.9987, 0.1517, 0.9971], ["Te", 0.9998, 0.1533, 0.1472], ["Mo", 0.4925, 0.8121, 0.0733], ["Te", 0.1647, 0.4855, 0.9973], ["Te", 0.166, 0.4875, 0.1456], ["Mo", 0.5005, 0.3167, 0.0687], ["Te", 0.1643, 0.9842, 0.9975], ["Te", 0.1654, 0.9851, 0.1465], ["Mo", 0.6636, 0.6525, 0.0719], ["Te", 0.3314, 0.3173, 0.9954], ["Te", 0.3381, 0.3179, 0.1446], ["Mo", 0.833, 0.9852, 0.0727], ["Te", 0.4967, 0.6503, 0.9966], ["Te", 0.4957, 0.6477, 0.1482], ["Mo", 0.6619, 0.1503, 0.0719], ["Te", 0.3311, 0.8173, 0.9966], ["Te", 0.3296, 0.8184, 0.1484], ["Mo", 0.8336, 0.4879, 0.0724], ["Te", 0.4983, 0.1485, 0.9947], ["Te", 0.4973, 0.1531, 0.1462], ["Mo", 0.9964, 0.8164, 0.0722], ["Te", 0.6681, 0.4882, 0.9963], ["Te", 0.6633, 0.4837, 0.1457], ["Mo", 0.9987, 0.318, 0.0722], ["Te", 0.6601, 0.9785, 0.0001], ["Te", 0.6626, 0.9824, 0.1463], ["N", 0.661, 0.0554, 0.6741], ["O", 0.0103, 0.6279, 0.3235], ["Zr", 0.2609, 0.9893, 0.3887], ["Zr", 0.7556, 0.8769, 0.3163], ["O", 0.4566, 0.1409, 0.6848], ["Zr", 0.7587, 0.4271, 0.6456], ["O", 0.739, 0.5392, 0.6976], ["Zr", 0.3336, 0.3693, 0.4238], ["N", 0.2847, 0.6217, 0.2937], ["O", 0.369, 0.5742, 0.8106], ["O", 0.9513, 0.7518, 0.6505], ["Zr", 0.5503, 0.671, 0.6776], ["N", 0.5748, 0.837, 0.3119], ["Zr", 0.9082, 0.0028, 0.5247], ["O", 0.5468, 0.8062, 0.4867], ["O", 0.6667, 0.4028, 0.8061], ["O", 0.983, 0.7127, 0.4894], ["Zr", 0.6819, 0.9431, 0.615], ["O", 0.183, 0.885, 0.6853], ["Zr", 0.4897, 0.9418, 0.3387], ["Zr", 0.8063, 0.7538, 0.6087], ["O", 0.3757, 0.844, 0.7211], ["Zr", 0.6255, 0.2381, 0.3209], ["O", 0.6473, 0.4006, 0.5012], ["Zr", 0.2146, 0.7059, 0.3451], ["O", 0.7386, 0.6354, 0.5345], ["O", 0.9354, 0.4582, 0.6769], ["N", 0.5116, 0.1451, 0.3838], ["N", 0.3484, 0.5365, 0.6959], ["O", 0.4786, 0.1302, 0.5254], ["O", 0.3966, 0.3943, 0.6124], ["Zr", 0.2343, 0.141, 0.5217], ["N", 0.1415, 0.7287, 0.5828], ["O", 0.3022, 0.5038, 0.4601], ["Zr", 0.9551, 0.4616, 0.7671], ["O", 0.3332, 0.4517, 0.3515], ["O", 0.1271, 0.8007, 0.4092], ["O", 0.737, 0.4387, 0.3293], ["Zr", 0.9476, 0.7908, 0.4132], ["O", 0.7584, 0.2617, 0.604], ["O", 0.898, 0.3547, 0.8421], ["Zr", 0.125, 0.8916, 0.6068], ["N", 0.3055, 0.1695, 0.4331], ["O", 0.132, 0.5511, 0.7796], ["O", 0.923, 0.61, 0.7728], ["O", 0.8508, 0.8612, 0.4584], ["O", 0.2631, 0.567, 0.5814], ["Zr", 0.1617, 0.1494, 0.7696], ["O", 0.3414, 0.9354, 0.4503], ["N", 0.8654, 0.107, 0.5864], ["O", 0.5707, 0.5915, 0.7567], ["N", 0.0707, 0.2203, 0.3287], ["O", 0.2509, 0.3076, 0.8117], ["Zr", 0.0595, 0.5388, 0.6057], ["O", 0.8335, 0.0023, 0.2572], ["N", 0.9836, 0.9484, 0.5906], ["O", 0.7949, 0.6026, 0.4237], ["Zr", 0.8542, 0.9416, 0.7402], ["Zr", 0.8398, 0.5275, 0.4921], ["O", 0.0721, 0.0723, 0.483], ["O", 0.2125, 0.3494, 0.2355], ["Zr", 0.8744, 0.1588, 0.8202], ["O", 0.7119, 0.2962, 0.7104], ["Zr", 0.7332, 0.5769, 0.7774], ["O", 0.571, 0.3257, 0.6136], ["O", 0.4964, 0.7753, 0.6274], ["O", 0.855, 0.7825, 0.7688], ["O", 0.0737, 0.9719, 0.3801], ["N", 0.5752, 0.0825, 0.2758], ["Zr", 0.849, 0.2359, 0.5356], ["O", 0.5219, 0.4029, 0.4012], ["Zr", 0.0165, 0.7933, 0.7354], ["Zr", 0.3116, 0.9673, 0.746], ["Zr", 0.0298, 0.1132, 0.3986], ["Zr", 0.2968, 0.649, 0.7413], ["Zr", 0.5417, 0.1248, 0.6076], ["O", 0.401, 0.3288, 0.5078], ["N", 0.7365, 0.8334, 0.6709], ["Zr", 0.579, 0.9651, 0.7455], ["Zr", 0.5525, 0.4645, 0.5557], ["O", 0.2367, 0.0981, 0.6155], ["O", 0.4741, 0.3499, 0.7302], ["Zr", 0.1831, 0.7875, 0.4943], ["O", 0.621, 0.5992, 0.6243], ["Zr", 0.5067, 0.9759, 0.4886], ["O", 0.1945, 0.6367, 0.6717], ["O", 0.5084, 0.0682, 0.782], ["O", 0.5826, 0.6027, 0.2957], ["Zr", 0.0586, 0.1183, 0.6373], ["O", 0.9883, 0.0889, 0.8069], ["O", 0.591, 0.6585, 0.4031], ["O", 0.9237, 0.1037, 0.692], ["O", 0.1055, 0.4964, 0.3756], ["Zr", 0.3701, 0.4297, 0.7586], ["O", 0.9006, 0.1471, 0.4711], ["Zr", 0.5615, 0.2518, 0.7577], ["Zr", 0.5441, 0.7028, 0.8229], ["O", 0.1925, 0.9535, 0.5269], ["O", 0.3107, 0.1229, 0.7714], ["Zr", 0.3736, 0.6539, 0.5091], ["Zr", 0.1742, 0.4248, 0.3026], ["O", 0.1582, 0.2405, 0.5742], ["Zr", 0.9136, 0.4374, 0.3545], ["O", 0.5439, 0.8372, 0.867], ["Zr", 0.8561, 0.2254, 0.6715], ["O", 0.0183, 0.4021, 0.5385], ["O", 0.5895, 0.0046, 0.566], ["N", 0.2216, 0.2609, 0.6964], ["O", 0.5899, 0.9781, 0.4134], ["O", 0.5031, 0.5879, 0.522], ["O", 0.9887, 0.3742, 0.285], ["Zr", 0.5017, 0.2487, 0.4526], ["O", 0.9095, 0.2755, 0.7517], ["Zr", 0.6587, 0.7283, 0.4808], ["O", 0.6689, 0.6454, 0.8535], ["O", 0.3624, 0.8143, 0.5326], ["Zr", 0.7611, 0.1288, 0.4133], ["O", 0.0524, 0.343, 0.6437], ["O", 0.7917, 0.117, 0.8943], ["N", 0.7411, 0.9957, 0.7841], ["Zr", 0.3259, 0.7876, 0.6207], ["Zr", 0.0984, 0.4407, 0.4567], ["Zr", 0.2364, 0.4103, 0.6274], ["O", 0.6931, 0.1619, 0.4857], ["O", 0.5204, 0.7703, 0.749], ["O", 0.139, 0.2939, 0.435], ["O", 0.7392, 0.8498, 0.5544], ["Zr", 0.4446, 0.6586, 0.3399], ["O", 0.374, 0.9637, 0.6163], ["Zr", 0.6697, 0.5565, 0.3612], ["N", 0.7907, 0.2416, 0.3461], ["O", 0.1597, 0.857, 0.7896], ["O", 0.1897, 0.6254, 0.4782], ["O", 0.3732, 0.7428, 0.3892], ["N", 0.3038, 0.8965, 0.3275], ["Zr", 0.3768, 0.2493, 0.6597], ["N", 0.905, 0.4238, 0.4431], ["O", 0.0418, 0.9846, 0.717], ["N", 0.8412, 0.0373, 0.3672], ["Zr", 0.9038, 0.1727, 0.2962], ["O", 0.8247, 0.7541, 0.3446], ["O", 0.8796, 0.5133, 0.5777], ["H", 0.6042, 0.0522, 0.2424], ["H", 0.1959, 0.2667, 0.2465], ["H", 0.5679, 0.5774, 0.2572], ["H", 0.9793, 0.6571, 0.2935], ["H", 0.893, 0.3841, 0.8788], ["H", 0.6033, 0.9207, 0.8803], ["H", 0.7778, 0.1768, 0.9146], ["H", 0.7136, 0.6716, 0.8885]]}, "definitions": "The barrier for holes is the channel's valence edge less the insulator's, and that for electrons is the insulator's conduction edge less the channel's. By our own rule, the glass's valence edge passes over one filled level for every 20 anions, which in oxides usually puts it 0.2 to 0.7 eV under the highest, and with nitrogen can put it further. Its conduction edge passes over up to as many empty levels that are spread over fewer than ten atoms.", "run_times": ["r²SCAN and HSE06 on the channel in our DFT code, 2 runs (3 to 12 atoms): 17 to 235 s each on 16 vCPUs (AMD EPYC, Intel Xeon).", "melt, quench and vibrations of the glass with PET-MAD, 6 runs (101 atoms): 2,112 to 2,162 s each on 4 vCPUs (AMD EPYC).", "r²SCAN relaxation of the glass in our DFT code, 6 runs (101 atoms): 88 to 740 s each on 16 vCPUs (AMD EPYC).", "levels of the glass in our DFT code, once with HSE06 and twice with dielectric-dependent PBE0, 6 runs (101 atoms): 194 to 850 s each on 16 vCPUs (AMD EPYC, Intel Xeon).", "melt and quench of the film with PET-MAD, 16 runs (150 atoms): 984 to 2,582 s each on 4 vCPUs (AMD EPYC, Intel Xeon).", "relaxation of the sheet on the film with PET-MAD and D3, 16 runs (186 atoms): 273 to 672 s each on 4 vCPUs (AMD EPYC, Intel Xeon).", "r²SCAN+rVV10 relaxation of the stack in our DFT code, 16 runs (186 atoms): 106 to 257 s each on 16 vCPUs (AMD EPYC, Intel Xeon)."]}